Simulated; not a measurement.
{"formula": "HfTiMn2Ir2Al2", "space_group": "P-4m2", "property": "Mössbauer parameters", "of": {"nucleus": "193Ir"}, "method": {"name": "r²SCAN", "program": "dft", "known_error": "These runs use the DFT code's usual PAW data, as the ground state did."}, "notes": ["The hyperfine field rests on the calculated magnetic order, leaves out its orbital and dipolar parts, which can be as large, and isn't given as a value. It has hardly been tested at this nucleus, and may be several times off.", "Spin–orbit coupling is left out, which can move the gradients at and beside Hf and Ir. In our tests it moved some heavy elements' by next to nothing, and Bi's in Bi₂Se₃ by over half.", "The gradients are those of the magnetic state, whose order, uneven filling of the orbitals or slight distortion can give a site a gradient or an asymmetry that the structure's symmetry forbids.", "Where the asymmetry is near 1, the signs and Vzz's axis say little.", "The remaining notes are on the crystal's structure and ground state.", "r²SCAN can choose the wrong magnetic order, or give one to a crystal that really has none."], "caution": "The crystal's structure or ground state is in some doubt; see the notes after the results.", "structure": {"cell": {"a": 4.355, "c": 6.382}, "sites": [["Hf", "1a", 0, 0, 0], ["Ti", "1c", 0.5, 0.5, 0.5], ["Mn", "2g", 0, 0.5, 0.2628], ["Ir", "2g", 0, 0.5, 0.7405], ["Al", "1b", 0.5, 0.5, 0], ["Al", "1d", 0, 0, 0.5]], "relaxed_in": "r²SCAN", "starting_structure": "a calculated one from the Open Quantum Materials Database"}, "values": {"sites": {"Ir": {"isomer_shift_mm_per_s": 0.93, "quadrupole_splitting_mm_per_s": 0.39, "Vzz_1e21_V_per_m2": 2.2, "asymmetry": 0.99, "contact_hyperfine_field_T": null}}}, "ground_state": {"method": "r²SCAN", "program": "dft", "energy_above_hull_meV_per_atom": 26, "magnetic_order": "antiferromagnetic"}, "notes_on_the_results": {"notes": ["The parameters are for atoms at rest. Velocities are for the γ ray of 73 keV. The splitting has the sign of eQVzz, for the ground level's tabulated quadrupole moment Q of +751 mb (Stone, IAEA, INDC(NDS)-0833, 2021).", "At Ir the asymmetry is so near 1 that the quadrupole splitting and Vzz have no sign.", "At Ir the calculation gives a contact hyperfine field of size 0.3 T.", "By Löwdin's projections in the DFT code, Ir's d orbitals hold 8.04 electrons, and dxy + dx²−y² − (dxz + dyz)/2 − dz² is +0.01, with z along the axis of Vzz. These counts move charge from anions to cations, so they compare only between sites with like neighbours, and to about 0.03 electron. A positive imbalance makes Vzz more positive, but uneven p orbitals, which aren't counted, often outweigh it.", "The isomer shift is against Ir metal, from the density at the nucleus by a straight line that is fitted to the measured shifts of 7 sites. So few sites make the known error itself unsure, and five of them are complex ions, which we calculated in salts of our own choice.", "The remaining notes are on the crystal's structure and ground state.", "In its magnetic order, a distortion strains the crystal by up to 2.7%, which is averaged out in the structure that is given.", "The ground state's band edges weren't searched for again with spin–orbit coupling, so its gap with that may be too wide.", "Calculated moments can open a gap as narrow as this crystal's in one that is really a metal, as r²SCAN's do in TaSe₂, though a real gap may also be wider."]}, "run_times": {"this_property": ["r²SCAN single point with electric field gradients (32 atoms, 180 k-points, spin-polarised): 2.3 min on 16 vCPUs (Intel Xeon).", "r²SCAN single point (32 atoms, 180 k-points, spin-polarised): 2.4 min on 16 vCPUs (AMD EPYC).", "Together these used 74 vCPU-minutes."]}}